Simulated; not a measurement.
{"formula": "TeSe2", "space_group": "C2", "property": "dielectric response", "method": {"name": "r²SCAN perturbation theory for the field, and r²SCAN+rVV10 finite displacements for the vibrations, at 0 K", "program": "dft", "known_error": "In our tests against measurements, in r²SCAN, electronic permittivities of main-group and closed-shell compounds were typically 4% too high (65 crystals), and static ones under 20 were 4% off (85, mostly measured at room temperature)."}, "notes": ["In our tests on crystals that have gaps under 1.5 eV and no Pb or Bi, the electronic permittivity was up to 40% off.", "The indices and the reflectance, at normal incidence, hold well below the gap and above the vibrations, and the polarisability is by Clausius and Mossotti's relation. A single permittivity is a mean over directions, and the single index and the reflectance follow from the mean electronic permittivity. The principal indices are listed lowest first, and the birefringence is their spread.", "Tensors have x along a and y in the plane of a and b, and a Born tensor is that of the atom at its site's listed position, with a row for each direction of the field.", "The listed frequencies are harmonic, at Γ and transverse, with each degenerate set given once. Stability away from Γ wasn't calculated.", "The static permittivity is for a cell that keeps its shape, so it leaves out any part from a piezoelectric strain.", "The values leave out spin–orbit coupling.", "The remaining notes are on the crystal's structure and ground state.", "Without spin–orbit coupling, a narrow gap in r²SCAN+rVV10 of a compound of Sb, Te, Hg or Tl can be too wide as well as too narrow."], "caution": "Some of these results are doubtful; see the notes after them.", "structure": {"cell": {"a": 7.6, "b": 4.257, "c": 5.345, "beta": 91.11}, "sites": [["Te", "2a", 0, 0, 0], ["Se", "4c", 0.1157, 0.6172, 0.6599]], "relaxed_in": "r²SCAN+rVV10", "starting_structure": "a calculated one from the Materials Project"}, "values": {"static_permittivity": 19.8, "electronic_permittivity": 15.9, "ionic_permittivity": 3.97, "refractive_index": 3.98, "principal_refractive_indices": [3.625, 3.628, 4.616], "birefringence": 0.991, "reflectance_below_the_gap": 0.358, "electronic_polarisability_Å3_per_formula_unit": 17.2, "static_permittivity_tensor": [[15.8, 0, 3.2], [0, 19.5, 0], [3.2, 0, 24.2]], "electronic_permittivity_tensor": [[14.2, 0, 2.8], [0, 13.2, 0], [2.8, 0, 20.2]], "born_charges_e": [{"site": "Te", "mean": 1.1, "tensor": [[-1.08, 0, -0.99], [0, 3.01, 0], [-2.05, 0, 1.35]]}, {"site": "Se", "mean": -0.55, "tensor": [[0.54, -0.77, 0.5], [-0.66, -1.51, 0.44], [1.03, 0.59, -0.68]]}], "infrared_active_frequencies_cm-1": [104, 112, 131, 184, 186, 195], "permittivity_that_each_adds": [1.21, 2.1, 0.49, 0.03, 0.14, 0.0], "other_optical_frequencies_cm-1": [], "highest_polar_longitudinal_frequency_cm-1": 195}, "ground_state": {"method": "r²SCAN+rVV10", "program": "dft", "energy_above_hull_meV_per_atom": 0, "magnetic_order": "none"}, "notes_on_the_results": {"notes": ["The least direct gap is only 0.84 eV in r²SCAN, whose gaps are usually too narrow, so the electronic permittivity and the figures that follow from it may be too large. In our tests r²SCAN's ε∞ was 7% above measurement in GaAs, but 29% in Cu₂O, whose band edge has d states.", "Of the 3.97 that the ions add to the mean permittivity, 2.10 comes from the vibration at 112 cm⁻¹ (kinetic energy 58% Se and 42% Te), 1.21 from that at 104 cm⁻¹ (55% Se and 45% Te) and 0.49 from that at 131 cm⁻¹ (80% Se and 20% Te). The polar vibrations' mean frequency, weighted by what each adds and taken over inverse squares, is 113 cm⁻¹.", "The lowest optical vibration's kinetic energy is 55% Se and 45% Te, and the highest one's 100% Se."]}, "run_times": {"this_property": ["r²SCAN+rVV10 finite-difference Γ-point phonons with their ground state (3 atoms, 240 k-points): 23 s on 16 vCPUs (AMD EPYC).", "r²SCAN DFPT permittivity and Born charges with their ground state (3 atoms, 240 k-points, further k-points of its own for the field's response): 3.6 min on 4 vCPUs (AMD EPYC 7R43).", "Together these used 20 vCPU-minutes."]}}